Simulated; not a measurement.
{"material": "amorphous SiO₂/largely crystalline HfO₂ with an oxide layer of 75% P and 25% Ge", "family": "dipole layers between amorphous silica and largely crystalline hafnia", "design": {"dopant": "P", "codopant": "Ge", "share": 25}, "added_cations_1e14_per_cm2": {"Ge": 1.81, "P": 5.44}, "method": "Learned potentials made this structure. NEP89 quenched the two films, and PET-MAD relaxed them, and then, with every mass set to 25 u, melted the middle of the stack at 5000 K, held it at 3200 K for 4.5 ps, cooled it to 1400 K in 9 ps and then to 100 K, and relaxed it. r²SCAN at 500 eV (PAW, Γ point, dipole correction) then relaxed it for up to 12 steps, towards 0.12 eV/Å. Atoms tagged 0 stayed where the potentials put them, and those tagged 2 moved as one body. The undoped stacks' and crystalline oxides' values were calculated beforehand in the DFT code, with the same PAW files. A threshold shift is the vacuum step of a blank, which is the same stack with a layer of HfO₂, less this stack's. In trials with P alone, no chain of bonds joined the silica to the hafnia in 3 of 16 cells. The shift of such a cell is that of two separate faces with the oxide between them, and not of a bonded gate stack.", "check_against_measurements": "This method missed its check: for six elements, differences between mean shifts were 0.32 V off, where 0.25 was allowed and predicting no change gives 0.44. That supports a large change's direction, and not its size. The other quantities are unchecked. No measured shift was compared for Ge. No measured shift was compared for P.", "limits": "There is no silicon channel, gate metal or fixed charge, and the layer was put at the interface by hand. The potentials have no explicit long-range electrostatics. PET-MAD's energies favour large dipoles more than r²SCAN's do, so it probably exaggerates differences between layers. The slab's free faces can set its gap. The melt's height is fixed by an assumed volume for each oxide, which the added thickness mostly repeats.", "note": "This is one small glass. Its step scatters from glass to glass by 0.6 to 1.2 V, depending on the layer, so only the mean of many is a prediction. A state's shares are as the DFT code divides it among the atoms, and another division would give other shares.", "zero_of_the_shifts": "The blank only adds HfO₂ to HfO₂, which should shift nothing, yet its vacuum step lies 0.26 ± 0.05 V from that of the stack with no layer, for an unknown cause. So the zero of these shifts is unsure by about that much, and those from the blank were mostly more negative than the measured ones. This layer's mean shift is negative from the blank and positive from the stack with no layer, so the calculation doesn't show which way it moves a threshold.", "threshold_shift_of_all_cells_V": {"mean": -0.185, "standard_error": 0.107, "cells": 119, "mean_from_the_stack_with_no_layer": 0.08}, "r2SCAN": {"vacuum_step_hafnia_less_silica_eV": -1.744, "slab_gap_eV": 4.061, "highest_filled_state_shares": {"Si": 0.01, "O": 0.93, "Hf": 0.0, "Ge": 0.0, "P": 0.06}, "lowest_empty_state_shares": {"Si": 0.0, "O": 0.39, "Hf": 0.61, "Ge": 0.0, "P": 0.0}, "threshold_shift_V": -0.188, "largest_force_left_eV_per_angstrom": 0.076, "dopants": {"Ge": {"effective_coordination_number": 4.13, "oxygen_bond_angstrom": 1.784, "share_of_its_oxygens_on_Si": 0.11, "share_of_its_oxygens_on_Hf": 0.22}, "P": {"effective_coordination_number": 3.85, "oxygen_bond_angstrom": 1.539, "share_of_its_oxygens_on_Si": 0.14, "share_of_its_oxygens_on_Hf": 0.36}}, "Si_O_Si_bridges": 46, "oxygens_on_one_Si": 4, "O_O_bonds": 0}, "structure_from_the_learned_potentials": {"cell_angstrom": [10.5, 10.5, 30.0], "elements": "Si O O O O Si Si O O O Si O Si O O Si Si O Si Si O O O O O O O Si O O Si O O O O O O O Si O Si Si O O Si O Si O O O O Si O O O O Si O O O Si O O Si O O Si O O Si Si Si O Hf Hf O O O O O O O O Hf O Hf O O O O O Hf O Hf O Hf O O O O O Hf Hf O O Hf Hf O O O O O Hf Hf O O O O Hf Hf O O O O Hf Hf O O O O Hf Hf O O Hf Hf O Hf Hf O O O Hf O O Ge O P O O P O O O O O P O P O Ge O O O O O O O P O P", "tags": "000001011011011100101010101100101100001101100101011011011110000110100100221222121111112221212121122121112212111222111122122112111222222112212211111111111111111111111111111", "positions_angstrom": [[2.89, 8.423, 5.785], [7.888, 6.806, 6.133], [8.286, 2.009, 7.111], [9.665, 8.575, 5.637], [4.387, 8.602, 5.209], [9.276, 1.756, 12.607], [6.776, 9.222, 8.666], [4.116, 3.255, 9.806], [0.734, 5.006, 12.858], [8.072, 8.752, 7.802], [10.385, 8.463, 11.428], [9.625, 7.414, 10.411], [1.938, 3.24, 6.852], [7.34, 10.493, 9.521], [8.508, 5.756, 12.755], [8.962, 5.978, 9.898], [1.843, 8.073, 8.326], [3.144, 2.26, 6.372], [7.088, 6.069, 12.035], [1.388, 6.0, 6.327], [6.203, 2.051, 10.54], [4.971, 0.527, 5.62], [1.355, 8.08, 11.942], [1.742, 9.541, 5.428], [9.826, 4.84, 10.673], [8.966, 5.626, 8.321], [7.422, 5.856, 10.451], [9.714, 4.736, 12.3], [0.643, 9.047, 7.785], [0.4, 2.81, 6.548], [0.419, 0.862, 10.101], [2.182, 4.626, 6.089], [4.112, 8.204, 11.682], [9.076, 3.342, 12.761], [7.006, 9.18, 5.374], [5.868, 2.868, 6.064], [1.496, 6.551, 7.858], [10.315, 5.756, 6.029], [2.7, 7.626, 11.226], [6.074, 8.268, 9.782], [8.16, 8.385, 6.208], [6.869, 0.647, 10.94], [8.021, 0.94, 12.012], [10.125, 0.452, 6.157], [8.85, 5.644, 6.698], [2.002, 1.312, 9.932], [0.329, 9.528, 6.247], [2.414, 8.22, 9.766], [4.987, 1.571, 8.123], [10.42, 1.633, 11.455], [2.722, 6.021, 11.26], [9.874, 1.693, 7.129], [0.03, 9.825, 10.532], [5.861, 10.103, 11.65], [2.157, 7.042, 5.349], [6.605, 7.59, 12.254], [5.649, 8.531, 11.345], [1.977, 3.544, 11.162], [9.67, 8.45, 12.938], [5.635, 9.435, 7.539], [4.702, 1.822, 6.531], [6.578, 3.609, 8.425], [3.113, 8.473, 7.402], [2.194, 4.786, 12.146], [9.467, 1.263, 14.161], [1.97, 3.516, 8.437], [2.535, 2.871, 9.815], [10.328, 1.296, 8.614], [8.047, 4.34, 6.234], [5.498, 2.659, 9.228], [7.188, 3.207, 6.956], [5.518, 9.542, 5.926], [3.452, 2.182, 22.963], [10.451, 0.712, 24.356], [1.705, 7.54, 19.189], [6.947, 2.182, 22.967], [5.196, 4.669, 24.733], [5.202, 7.111, 24.784], [5.127, 8.889, 21.221], [5.203, 9.919, 24.729], [1.755, 0.854, 20.912], [3.539, 6.472, 19.157], [8.605, 8.909, 21.112], [3.435, 10.258, 20.732], [5.053, 0.968, 20.575], [10.362, 4.952, 20.76], [10.448, 4.71, 22.776], [10.446, 7.433, 22.97], [10.457, 9.961, 22.772], [8.697, 0.854, 20.732], [1.704, 9.916, 24.727], [5.212, 7.524, 19.698], [3.449, 4.711, 22.777], [3.429, 4.959, 20.612], [10.449, 2.185, 22.97], [7.019, 5.011, 20.677], [1.902, 8.768, 20.957], [3.45, 7.431, 22.973], [8.697, 4.67, 24.731], [8.829, 6.196, 20.646], [6.954, 7.429, 22.964], [1.756, 2.268, 19.321], [8.444, 7.782, 19.219], [1.568, 6.067, 20.701], [1.704, 1.858, 24.779], [3.452, 0.712, 24.354], [5.449, 2.564, 19.202], [8.696, 7.114, 24.791], [6.773, 6.413, 19.195], [10.412, 8.5, 19.411], [8.769, 3.58, 21.13], [3.456, 9.956, 22.772], [6.95, 5.963, 24.36], [8.698, 3.3, 23.258], [3.544, 3.418, 19.239], [2.98, 0.721, 18.609], [5.153, 6.075, 21.102], [10.029, 4.041, 18.897], [6.948, 0.714, 24.358], [8.699, 8.549, 23.255], [6.934, 1.157, 18.986], [1.697, 4.666, 24.732], [8.704, 9.922, 24.724], [5.329, 3.6, 21.028], [8.674, 2.202, 19.123], [1.699, 8.547, 23.255], [8.983, 6.558, 17.76], [4.138, 10.076, 16.635], [4.579, 6.488, 14.271], [5.197, 1.863, 24.786], [5.199, 3.302, 23.258], [5.202, 8.548, 23.257], [1.693, 7.108, 24.785], [6.95, 9.959, 22.775], [10.445, 5.962, 24.361], [6.898, 10.334, 20.636], [1.599, 3.539, 20.977], [1.7, 3.3, 23.256], [3.447, 5.961, 24.363], [7.551, 10.324, 15.609], [8.698, 1.862, 24.785], [6.951, 4.707, 22.776], [10.427, 10.184, 20.616], [7.132, 3.68, 19.182], [3.91, 9.084, 19.026], [8.672, 6.088, 16.157], [5.716, 3.224, 17.058], [4.758, 5.164, 13.709], [7.576, 7.739, 15.832], [7.135, 2.59, 15.035], [10.32, 8.025, 14.371], [6.726, 8.911, 19.27], [9.641, 9.09, 15.349], [0.033, 1.222, 19.143], [8.875, 1.946, 17.101], [1.264, 8.055, 14.491], [3.247, 9.866, 17.763], [5.872, 5.063, 12.566], [6.364, 3.707, 15.797], [9.682, 6.654, 14.789], [8.389, 1.423, 15.554], [8.615, 9.243, 17.611], [1.006, 5.877, 18.052], [9.96, 4.645, 16.392], [1.386, 3.408, 17.531], [3.456, 4.45, 13.167], [7.262, 4.972, 15.881], [5.214, 4.042, 14.762], [0.374, 4.544, 17.616], [1.956, 9.035, 17.694], [8.272, 9.058, 16.166]]}, "structure_after_r2SCAN": {"cell_angstrom": [10.5, 10.5, 30.0], "elements": "Si O O O O Si Si O O O Si O Si O O Si Si O Si Si O O O O O O O Si O O Si O O O O O O O Si O Si Si O O Si O Si O O O O Si O O O O Si O O O Si O O Si O O Si O O Si Si Si O Hf Hf O O O O O O O O Hf O Hf O O O O O Hf O Hf O Hf O O O O O Hf Hf O O Hf Hf O O O O O Hf Hf O O O O Hf Hf O O O O Hf Hf O O O O Hf Hf O O Hf Hf O Hf Hf O O O Hf O O Ge O P O O P O O O O O P O P O Ge O O O O O O O P O P", "tags": "000001011011011100101010101100101100001101100101011011011110000110100100221222121111112221212121122121112212111222111122122112111222222112212211111111111111111111111111111", "positions_angstrom": [[2.89, 8.423, 5.785], [7.888, 6.806, 6.133], [8.286, 2.009, 7.111], [9.665, 8.575, 5.637], [4.387, 8.602, 5.209], [9.311, 1.856, 12.48], [6.776, 9.222, 8.666], [4.138, 3.313, 9.781], [0.793, 5.006, 12.87], [8.072, 8.752, 7.802], [10.399, 8.518, 11.299], [9.51, 7.578, 10.293], [1.938, 3.24, 6.852], [7.336, 10.498, 9.514], [8.57, 5.853, 12.768], [8.976, 6.077, 9.862], [1.843, 8.073, 8.326], [3.144, 2.26, 6.372], [7.138, 6.127, 12.028], [1.388, 6.0, 6.327], [6.18, 2.052, 10.536], [4.971, 0.527, 5.62], [1.248, 7.825, 11.847], [1.742, 9.541, 5.428], [9.971, 5.074, 10.655], [8.966, 5.626, 8.321], [7.468, 5.866, 10.458], [9.781, 4.847, 12.254], [0.643, 9.047, 7.785], [0.4, 2.81, 6.548], [0.508, 0.887, 10.049], [2.182, 4.626, 6.089], [4.081, 8.253, 11.659], [9.062, 3.441, 12.496], [7.006, 9.18, 5.374], [5.868, 2.868, 6.064], [1.496, 6.551, 7.858], [10.315, 5.756, 6.029], [2.7, 7.583, 11.208], [6.064, 8.282, 9.789], [8.16, 8.385, 6.208], [6.876, 0.663, 10.93], [8.061, 0.991, 11.953], [10.125, 0.452, 6.157], [8.85, 5.644, 6.698], [2.084, 1.324, 9.878], [0.329, 9.528, 6.247], [2.42, 8.214, 9.763], [4.987, 1.571, 8.123], [10.484, 1.636, 11.394], [2.832, 5.983, 11.236], [9.874, 1.693, 7.129], [0.224, 9.839, 10.434], [5.882, 10.125, 11.663], [2.157, 7.042, 5.349], [6.618, 7.633, 12.243], [5.631, 8.562, 11.35], [1.985, 3.541, 11.141], [9.676, 8.758, 12.767], [5.635, 9.435, 7.539], [4.702, 1.822, 6.531], [6.578, 3.609, 8.425], [3.113, 8.473, 7.402], [2.236, 4.773, 12.122], [9.542, 1.517, 14.059], [1.97, 3.516, 8.437], [2.573, 2.892, 9.797], [10.328, 1.296, 8.614], [8.047, 4.34, 6.234], [5.5, 2.667, 9.22], [7.188, 3.207, 6.956], [5.518, 9.542, 5.926], [3.608, 2.594, 22.679], [10.607, 1.123, 24.072], [1.814, 7.885, 18.847], [7.103, 2.593, 22.684], [5.352, 5.081, 24.449], [5.358, 7.522, 24.5], [5.27, 9.27, 20.93], [5.359, 10.33, 24.445], [1.928, 1.257, 20.633], [3.67, 6.896, 18.88], [8.76, 9.296, 20.84], [3.592, 10.632, 20.431], [5.204, 1.359, 20.353], [10.51, 5.339, 20.485], [10.604, 5.121, 22.492], [10.602, 7.845, 22.687], [10.612, 10.372, 22.488], [8.87, 1.226, 20.485], [1.86, 10.328, 24.443], [5.359, 7.925, 19.387], [3.605, 5.122, 22.494], [3.57, 5.372, 20.333], [10.605, 2.596, 22.686], [7.158, 5.428, 20.408], [2.083, 9.161, 20.638], [3.606, 7.842, 22.689], [8.853, 5.081, 24.448], [8.97, 6.575, 20.405], [7.11, 7.841, 22.681], [1.911, 2.662, 19.04], [8.595, 8.167, 18.986], [1.693, 6.468, 20.399], [1.86, 2.269, 24.496], [3.608, 1.123, 24.07], [5.588, 2.942, 19.001], [8.851, 7.525, 24.507], [6.924, 6.808, 18.916], [10.569, 8.863, 19.162], [8.945, 3.956, 20.852], [3.612, 10.367, 22.489], [7.106, 6.375, 24.076], [8.854, 3.711, 22.974], [3.691, 3.834, 18.971], [3.136, 1.134, 18.326], [5.295, 6.48, 20.801], [10.21, 4.404, 18.626], [7.104, 1.125, 24.075], [8.855, 8.961, 22.972], [7.088, 1.553, 18.77], [1.853, 5.077, 24.448], [8.859, 10.334, 24.44], [5.456, 4.012, 20.781], [8.826, 2.595, 18.923], [1.855, 8.958, 22.972], [9.17, 6.901, 17.563], [4.172, 10.538, 16.251], [4.42, 6.642, 13.999], [5.353, 2.274, 24.502], [5.354, 3.713, 22.974], [5.358, 8.959, 22.973], [1.849, 7.52, 24.502], [7.106, 10.371, 22.491], [10.601, 6.373, 24.077], [7.053, 10.718, 20.374], [1.753, 3.943, 20.703], [1.856, 3.711, 22.972], [3.602, 6.373, 24.079], [7.54, 10.687, 15.523], [8.853, 2.274, 24.501], [7.107, 5.119, 22.493], [10.609, 10.576, 20.334], [7.277, 4.069, 18.964], [4.185, 9.558, 18.665], [8.811, 6.431, 15.972], [5.891, 3.511, 16.928], [4.738, 5.286, 13.595], [7.64, 8.089, 15.717], [7.24, 2.95, 14.849], [10.376, 8.464, 14.192], [6.89, 9.301, 19.01], [9.624, 9.512, 15.109], [0.193, 1.606, 18.882], [8.991, 2.344, 16.9], [1.307, 8.662, 14.294], [3.407, 10.29, 17.458], [5.908, 5.13, 12.527], [6.492, 4.037, 15.665], [9.843, 7.068, 14.652], [8.449, 1.747, 15.41], [8.786, 9.62, 17.411], [1.184, 6.214, 17.715], [10.07, 4.982, 16.125], [1.526, 3.741, 17.209], [3.511, 4.419, 13.12], [7.352, 5.325, 15.745], [5.244, 4.348, 14.772], [0.525, 4.881, 17.319], [2.129, 9.43, 17.464], [8.323, 9.424, 16.001]]}, "run_times": ["melt and quench of 2 cells with the learned potential PET-MAD, 64 runs (171 atoms): 2,592 to 8,457 s each on 4 vCPUs (AMD EPYC, Intel Xeon).", "r²SCAN relaxation, 127 runs (171 atoms): 116 to 1,870 s each on 16 vCPUs (AMD EPYC, Intel Xeon).", "HSE06 single point, 4 runs (171 atoms): 499 to 594 s each on 16 vCPUs (AMD EPYC)."]}